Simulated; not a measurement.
{"step": "CH3NHCCH2* → CH2CNHCH2* + H*", "face": "Rh(111)", "about": "Part of a network of reactions for the thermal atomic layer deposition of Rh on itself. The slab was cut from the crystal at rev-vdW-DF2's lattice (a = 3.811 Å), and is 6.6 Å thick, with its lowest 50% of atoms held. In rev-vdW-DF2's tests of this slab with Cl, CO and an adatom, a finer k-mesh than the energies' moved an energy of adsorption by up to 0.01 eV (0.6%), a wider cell (where the site was the same) by 0.04 eV (2.1%), and more held layers by 0.06 eV (3.0%), where the percentages are of those energies' mean size. The clean slab has no moment in rev-vdW-DF2, but r²SCAN+rVV10 has a magnetic state that is 3 meV an atom lower, which isn't used.", "method": "Plane-wave PAW DFT in our DFT code. rev-vdW-DF2 made the structures and vibrations, from starts that learned potentials proposed, and r²SCAN+rVV10, optB88-vdW and RPBE are single points on those structures. optB88-vdW is close kin to rev-vdW-DF2, so their agreement shows little, and RPBE has no dispersion, so it binds large fragments too weakly. A star marks what is adsorbed. Each fragment is alone in its cell on a clean face, where a film that grows is crowded and rough. Energies are electronic, with no zero-point energy unless they say so. The slab is Rh64, with its lowest 32 atoms held, in a cell of 1.01 nm² by 25 Å, with a dipole correction. Its k-mesh is 2×2 shifted for structures and 3×3 shifted for energies, which are extrapolated from a Gaussian smearing of 0.2 eV. Each energy had a search for lower electronic states. rev-vdW-DF2's also tested for a magnet, and the other methods have spin only where it found one. Wavenumbers are with the slab held still, so by the reduced mass the stretch of a bond to one of its atoms is too low, by up to about half where that atom is much the lighter. Reactants and products are each at their lowest found, and apart, from runs that aren't among those timed here. Atoms count as bonded within 1.22 times the sum of their covalent radii plus 0.1 Å, and hollows of different stacking aren't told apart.", "search": "The learned potential PET-MAD began 18 scans and 40 guesses with the bonds half made, and refined the lowest, which it also tried at 24 other places. Another learned potential climbed from 32 copies of the lowest tops. DFT tried 3 of the lowest paths, and a lower one may exist. Moves between sites and conformers are taken to be faster than the step. One calculator jumped between all these structures, which is the likely cause of any warning on its trajectory's energy.", "known_errors": ["Against 15 barriers of small molecules on Ru, Rh, Ir and NiAl, derived from measurements (three are those of functionals that match molecular beams, one of them RPBE), the mean absolute error was 0.41 eV (46% of the mean size) in rev-vdW-DF2, 0.50 (55%) in r²SCAN+rVV10, 0.35 (39%) in optB88-vdW and 0.16 (18%) in RPBE. On average rev-vdW-DF2 put the 7 from the gas 0.56 eV (77%) too low, the 5 splittings on the surface 0.29 eV (31%) too low and the 3 recombinations 0.28 eV (22%) too high. In rev-vdW-DF2, 29 differences between them of over 0.2 eV (0.87 on average) were 58% off, and 86% had the right sign. So rev-vdW-DF2 missed our pass mark (0.2 eV and 25%, with differences under 50% off and 85% right in sign). RPBE met it. Trends between faces are barely tested. No measured case had a halogen, a precursor or a large ligand, or was on Mo or a silicide.", "A random 162 steps were searched again on PET-MAD alone, about three times as hard and from another seed. In rev-vdW-DF2 its top was over 0.1 eV lower (about 14% of a typical barrier) in 24, and that much higher in 11. Only 10 of the lower ones were converged saddles that lead to the products, and those were at most 0.5 eV lower.", "As a test of the program alone, VASP made r²SCAN+rVV10 single points on the same structures for 1099 steps of smaller fragments without spin. Its barriers differed from our DFT code's by a mean 0.004 eV (0.6% of their mean size), and by at most 0.03."], "outcome": "The top is a saddle that was converged on DFT's forces, with a negative curvature along its mode. DFT relaxations from its two sides gave the structures before and after it. Those could stop at 0.05 eV/Å, so either may be a shelf and no true minimum.", "top_above_the_reactants_eV": {"rev-vdW-DF2": 0.71, "r²SCAN+rVV10": 0.77, "optB88-vdW": 0.79, "RPBE": 0.79, "range": "0.08 eV, 10% of their mean size (0.08 eV without RPBE)"}, "reaction_energy_eV": {"rev-vdW-DF2": -0.16, "r²SCAN+rVV10": -0.25, "optB88-vdW": -0.08, "RPBE": 0.03, "range": "0.28 eV, 215% of their mean size (0.17 eV without RPBE)", "signs": "too near zero to tell"}, "rates": {"about": "By transition-state theory, at kT/h over the highest in free energy of the top and the two sides, with no tunnelling, diffusion or count of equivalent paths. Where two fragments meet, a constant is per site, and is to be multiplied by both coverages. The adsorbate's atoms vibrate harmonically on a rigid slab, with imaginary modes and those under 50 cm⁻¹ raised to that, which understates the entropy of what is loosely bound.", "°C": [200, 300, 400], "forward": {"rev-vdW-DF2_zero_point_change_to_the_top_eV": -0.22, "rev-vdW-DF2_prefactor_over_the_top_at_300_°C_per_s": "1.1e+13", "log10_rate_constant_per_s": {"rev-vdW-DF2": [7.7, 8.7, 9.4], "r²SCAN+rVV10": [7.0, 8.2, 9.0], "optB88-vdW": [6.8, 8.0, 8.8], "RPBE": [6.8, 8.0, 8.8], "range": [0.9, 0.7, 0.6], "range_without_RPBE": [0.9, 0.7, 0.6]}}, "backward": {"rev-vdW-DF2_zero_point_change_to_the_top_eV": -0.06, "rev-vdW-DF2_prefactor_over_the_top_at_300_°C_per_s": "3.5e+13", "log10_rate_constant_per_s": {"rev-vdW-DF2": [4.8, 6.4, 7.5], "r²SCAN+rVV10": [3.2, 5.1, 6.4], "optB88-vdW": [4.8, 6.4, 7.5], "RPBE": [6.0, 7.4, 8.4], "range": [2.8, 2.3, 2.0], "range_without_RPBE": [1.6, 1.3, 1.1]}}}, "in_rev-vdW-DF2": {"apart": {"CH3NHCCH2*": "C to 1 Rh; C to 2 Rh; N to 1 Rh", "CH2CNHCH2*": "C to 1 Rh (×2); C to 3 Rh; N to 1 Rh", "H*": "H to 3 Rh"}, "along_the_path": {"before": {"eV_against_the_top_on_the_structures_mesh": -0.43, "parting_C7–H9_Å": 1.12, "bonded": "C to 1 Rh; C to 2 Rh"}, "top": {"eV_against_the_top_on_the_structures_mesh": 0.0, "parting_C7–H9_Å": 1.51, "bonded": "C to 1 Rh (×2); C to 2 Rh; H to 1 Rh"}, "after": {"eV_against_the_top_on_the_structures_mesh": -0.55, "parting_C7–H9_Å": 2.44, "bonded": "C to 1 Rh (×2); C to 2 Rh; H to 3 Rh"}}, "at_the_top": {"bonds_to_the_slab_Å": {"C1–Rh(s)": [2.09], "C4–Rh(s)": [2.03, 2.18], "C7–Rh(s)": [2.25], "H9–Rh(s)": [1.67]}, "own_bonds_Å": {"C1–C4": 1.47, "C4–N5": 1.36, "N5–C7": 1.42}, "bader_charge_e": -0.11, "bader_charges_e": {"C1": -0.11, "C4": 0.28, "N5": -1.1, "C7": 0.25}, "work_function_eV": {"clean": 5.43, "with_it": 4.33}, "d_band_centre_of_the_bonded_atoms_when_clean_eV": -1.77, "largest_move_of_a_slab_atom_Å": 0.11, "wavenumbers_cm-1": "906i 119 142 172 216 251 339 400 425 483 541 589 612 670 933 952 1014 1051 1109 1186 1259 1363 1393 1441 1674 2902 2910 2968 3014 3397", "structure_Å": "C1 0.00 0.00 2.05; H2 0.80 0.57 2.54; H3 -0.22 -0.94 2.59; C4 -1.18 0.80 1.68; N5 -2.15 1.07 2.60; H6 -2.15 0.51 3.46; C7 -3.27 1.90 2.34; H8 -3.01 2.97 2.28; H9 -4.21 1.22 1.37; H10 -4.05 1.75 3.09; Rh(s) 0.64 -0.36 0.09; Rh(s) -2.09 -0.34 0.06; Rh(s) -0.75 2.00 0.10; Rh(s) -3.48 2.02 0.10"}}, "run_times": ["a search for a fragment's poses with the learned potential PET-MAD (74 atoms): 352 s on 16 vCPUs (Intel Xeon).", "a search for a step's saddles with the learned potential PET-MAD (74 atoms): 574 s on 16 vCPUs (Intel Xeon).", "rev-vdW-DF2 search for a saddle and its ends in our DFT code, with the learned potential PET-MAD choosing the steps, 2 runs (74 atoms): 330 to 1,075 s each on 16 vCPUs (AMD EPYC, Intel Xeon).", "rev-vdW-DF2 relaxation of a slab in our DFT code (64 atoms): 27 s on 16 vCPUs (AMD EPYC).", "rev-vdW-DF2 single point on a slab in our DFT code, with a search for lower electronic states, 3 runs (64 to 74 atoms): 18 to 381 s each on 16 vCPUs (AMD EPYC, Intel Xeon).", "r²SCAN+rVV10 single point on a slab in our DFT code, with a search for lower electronic states, 2 runs (64 to 74 atoms): 101 to 508 s each on 16 vCPUs (AMD EPYC, Intel Xeon).", "optB88-vdW single point on a slab in our DFT code, with a search for lower electronic states, 2 runs (64 to 74 atoms): 40 to 319 s each on 16 vCPUs (AMD EPYC, Intel Xeon).", "RPBE single point on a slab in our DFT code, with a search for lower electronic states, 2 runs (64 to 74 atoms): 29 to 39 s each on 16 vCPUs (AMD EPYC).", "searches for saddles and their ends with a learned potential, and not DFT (74 atoms): 19 s on one shared H100.", "rev-vdW-DF2 force constants of an adsorbate by finite differences in our DFT code, 2 runs (74 atoms): 608 to 1,992 s each on 16 vCPUs (Intel Xeon)."]}